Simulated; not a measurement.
{"material": "amorphous Sb₁₅Si₁₅Se₇₀", "nominal_atomic_percent": {"Sb": 15.0, "Se": 70.0, "Si": 15.0}, "how_its_cells_were_made": "A learned potential (a NEP) cooled 6 melts of about 100 atoms (starting temperature 1200 K) at 0.7 K/ps, under 0.3 GPa, and another, PET-MAD, annealed them. VASP, in r²SCAN+rVV10 without spin, then relaxed each glass's atoms and volume at 0 K. The melts were cooled under a load, which was chosen to bring six trial glasses near their measured densities. So fast a quench leaves more disorder than a real glass has, and the composition may really crystallise or unmix.", "cell": "Number 2 of 6. One cell's values scatter about the glass's.", "atoms_in_the_cell": {"Sb": 16, "Se": 72, "Si": 15}, "structure": {"method": "A learned potential's quench, last relaxed in r²SCAN+rVV10 by our DFT code.", "cubic_cell_side_angstrom": 14.778, "positions_angstrom": {"Sb": [[6.8, 13.92, 10.48], [9.66, 5.59, 14.19], [12.97, 9.95, 11.03], [0.42, 2.44, 7.41], [6.2, 3.41, 1.72], [3.76, 3.86, 10.54], [10.23, 14.03, 1.33], [11.89, 2.65, 2.86], [0.55, 10.28, 0.24], [9.75, 0.32, 12.34], [11.46, 1.66, 6.47], [12.08, 5.38, 10.62], [14.14, 13.73, 9.31], [13.6, 14.4, 1.24], [11.89, 11.97, 7.23], [5.12, 0.02, 1.14]], "Se": [[9.31, 12.06, 7.08], [8.94, 0.99, 6.86], [0.02, 12.6, 2.74], [1.41, 4.08, 13.56], [11.1, 8.41, 9.61], [4.91, 8.83, 13.51], [0.62, 0.58, 5.57], [3.28, 13.18, 11.89], [11.35, 5.52, 1.43], [5.28, 5.03, 12.33], [0.63, 11.39, 11.79], [2.31, 2.43, 12.14], [11.8, 12.06, 9.89], [1.44, 8.03, 13.99], [14.74, 1.99, 1.84], [0.5, 5.45, 2.11], [8.48, 9.93, 4.79], [5.06, 11.72, 3.93], [6.53, 1.2, 3.0], [10.95, 4.0, 7.49], [3.65, 6.94, 1.96], [13.78, 6.48, 7.55], [9.26, 14.04, 8.38], [8.57, 6.82, 6.85], [10.69, 9.69, 1.67], [5.72, 10.98, 12.99], [7.82, 7.54, 11.58], [2.34, 6.26, 5.44], [7.6, 11.58, 1.45], [4.46, 2.32, 0.16], [6.94, 7.72, 13.76], [8.02, 1.48, 10.89], [2.2, 12.11, 6.49], [13.69, 2.67, 14.59], [11.54, 0.08, 3.53], [14.02, 0.13, 11.59], [10.62, 7.92, 13.28], [5.49, 8.16, 5.12], [2.11, 5.87, 10.38], [12.5, 0.99, 8.78], [7.64, 4.5, 9.33], [14.57, 9.45, 9.06], [3.06, 3.06, 7.38], [13.72, 6.68, 12.2], [0.39, 9.03, 2.53], [8.19, 2.99, 14.78], [13.94, 3.5, 10.6], [2.98, 11.25, 0.76], [3.79, 12.11, 9.95], [5.94, 4.61, 5.78], [12.14, 9.6, 6.21], [8.67, 12.8, 11.99], [8.58, 13.06, 3.07], [9.46, 11.14, 0.15], [3.03, 14.53, 2.71], [5.9, 11.35, 7.27], [8.21, 0.61, 14.6], [13.97, 3.76, 5.23], [11.55, 6.56, 4.69], [12.4, 12.42, 13.8], [12.11, 8.7, 0.11], [5.87, 10.9, 10.7], [5.0, 0.08, 12.13], [1.02, 14.2, 14.36], [8.14, 6.68, 2.98], [11.39, 1.94, 0.36], [5.19, 6.91, 8.89], [4.45, 0.01, 6.3], [1.82, 0.35, 8.96], [10.78, 4.03, 12.49], [3.36, 3.43, 3.63], [9.46, 3.32, 3.82]], "Si": [[1.87, 13.05, 1.49], [12.76, 8.46, 8.1], [2.47, 5.5, 3.27], [10.05, 5.46, 3.33], [12.48, 5.13, 6.24], [7.72, 7.77, 4.97], [2.24, 14.38, 6.84], [14.3, 13.01, 12.84], [4.4, 12.54, 5.99], [0.43, 5.04, 11.67], [6.27, 10.3, 5.25], [1.47, 7.4, 1.39], [6.71, 5.73, 7.64], [3.63, 4.41, 5.71], [6.42, 5.95, 10.63]]}}, "density": {"method": "The volume that VASP's r²SCAN+rVV10 gave after the learned potential's quench.", "known_error": "It was about 4% under the measured density in 32 chalcogenide glasses and films.", "g_per_cm3": 4.14}, "thermal_conductivity": {"method": "Calculated by the harmonic theory of Allen and Feldman, in r²SCAN+rVV10 without spin, by our plane-wave PAW DFT code. That relaxed the cell's atoms again at its volume, to 0.003 eV/Å, and found its force constants by perturbation theory, at 300 eV and Γ. They were interpolated to 4×4×4 wavevectors, with the long-ranged forces of the Born charges. A mode's diffusivity sums its couplings to the others by the heat flux, and we gave that sum's delta function a Gaussian's standard deviation of 0.39 meV, which is four spacings of the lower half of the modes. The modes have Bose–Einstein statistics, and the structure is frozen at every temperature. Anharmonicity, the long free paths of sound waves, any electrons' heat and a film's interfaces are left out.", "known_error": "It usually reads low, and it failed its check on changes. For about 35 chalcogenide glasses and films at room temperature, it gave a median of about 0.75 of the measured value, and 0.6 to 1.15 for eight in ten. Most bulk selenides read about 0.7, as did Ge₂Sb₂Te₅, the best-measured film, while one laboratory's films and two Te-rich glasses mostly read high. It followed the changes among bulk Ge–Ga–Se glasses, but among like tellurides it did worse than assuming none. Other temperatures are unchecked, and many such glasses soften or crystallise below 600 K.", "at_300_k_w_per_m_k": 0.143, "along_x_y_and_z_at_300_k_w_per_m_k": [0.138, 0.168, 0.121], "by_temperature_w_per_m_k": {"100 K": 0.127, "150 K": 0.135, "200 K": 0.139, "250 K": 0.141, "300 K": 0.143, "400 K": 0.144, "500 K": 0.145, "600 K": 0.145}, "notes_on_the_results": {"cautions": ["It had an imaginary mode of 11.7 cm⁻¹ at Γ, and was pushed along that and relaxed again."]}}, "dielectric_response": {"method": "Perturbation theory in r²SCAN+rVV10 by our DFT code, on one shifted k-point, with the ions' part from the harmonic modes at Γ. One soft mode can dominate that part in a cell.", "known_error": "These weren't checked against measurements, and defect levels in a quenched cell's gap can inflate them. In 99 chalcogenide cells the electronic constant was a median 6% above that of a method in VASP, and the static one 9%.", "electronic_dielectric_constant": 6.77, "static_dielectric_constant": 13.2, "mean_born_charges_e": {"Sb": 2.77, "Se": -1.13, "Si": 2.45}}, "run_times": ["r²SCAN+rVV10 relaxation, perturbation theory with a field and Allen–Feldman sums in our DFT code (103 atoms): 5,701 s on 16 vCPUs (AMD EPYC)."]}